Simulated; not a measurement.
{"formula": "Ca2Pt4CuAs3", "space_group": "P-4m2", "property": "optical response and colour of a metal", "method": {"name": "r²SCAN", "program": "dft", "known_error": "In our tests on 21 metals, its reflectance near 633 nm missed the measured one by 4 percentage points in the median, but by 19 to 28 in copper, TiN and AuAl₂, and in an earlier test by 38 in VN."}, "notes": ["The spectrum is that of independent particles, without local fields or spin–orbit coupling. The free electrons' damping isn't calculated, but taken as 0.1 eV. The transitions between bands are smeared by 0.1 eV, and their lifetimes, which would smooth peaks and dips, are left out.", "A reflectance is a flat surface's at normal incidence, and the colour is that of its mirror reflection in daylight. They and ε are means over polarisations. The film is free-standing and has that mean ε, and the sunlight is AM1.5G. The sphere is far smaller than the wavelength, and a value for a range is a mean over photon energy.", "The lowest plasmon is taken as the first energy at which ε₁ rises through zero with an ε₂ under 2, or under 5 if that zero is sharp. The strongest peak of energy loss can lie far higher. Over 8 eV ε₁ often grazes zero, so the plasmon can be many eV wide, and another zero could have counted. Its energy hasn't been tested against measurement."], "values": {"unscreened_plasma_energy_of_free_electrons_eV": 4.24, "least_unscreened_plasma_energy_over_polarisations_eV": 3.48, "polarisation_of_plasmon_and_onset": "across c", "lowest_plasmon_eV": 14.37, "interband_onset_eV": null, "reflectance_percent": {"450 nm": 46, "550 nm": 46, "633 nm": 47, "650 nm": 47}, "permittivity_at_633_nm": {"ε1": 0.74, "ε2": 15}, "interband_ε2": {"0.5 eV": 36, "0.75 eV": 21, "1 eV": 19, "1.25 eV": 17, "1.5 eV": 18, "2 eV": 15, "3 eV": 9.4, "5 eV": 6.3}, "colour_CIELAB": {"L*": 74, "a*": 1, "b*": 1, "C*": 2}, "sunlight_absorbed_by_an_opaque_piece_percent": 48, "daylight_through_a_10_nm_film_percent": 34, "width_of_hyperbolic_range_eV": 0.0, "absorption_of_a_small_sphere_in_water_um2_per_um3": {"400 to 700 nm": 20, "700 to 1350 nm": 8.1}, "mean_interband_ε2_from_800_to_2500_nm": 20}, "structure": {"cell": {"a": 4.336, "c": 9.899}, "sites": [["Ca", "2g", 0, 0.5, 0.2552], ["Pt", "1a", 0, 0, 0], ["Pt", "1b", 0.5, 0.5, 0], ["Pt", "2g", 0, 0.5, 0.6236], ["Cu", "1c", 0.5, 0.5, 0.5], ["As", "1d", 0, 0, 0.5], ["As", "2g", 0, 0.5, 0.8666]], "relaxed_in": "r²SCAN", "starting_structure": "a calculated one from the Alexandria database"}, "ground_state": {"method": "r²SCAN", "program": "dft", "energy_above_hull_meV_per_atom": 93, "magnetic_order": "none"}, "notes_on_the_results": {"notes": ["The free electrons' plasma energy is 4.24 eV (4.6 across c and 3.5 along c). The plasmon is given for light polarised across c, where the crystal conducts best. That polarisation's ε₁ first rises through zero at 1.32 eV, but with an ε₂ of 13 that is too damped to count as a plasmon. The lowest zero that is sharp, or has little loss, is the plasmon at 14.37 eV.", "For light polarised across c, the ε₂ of the transitions between bands is already over 1 at 0.3 eV, the lowest energy that is looked at, so no onset is given. A clear window, in which it stays under 1 just above the plasmon, is looked for only where the plasmon lies under 5 eV.", "At 633 nm, by axis, ε is 3.5 + 12i across c and −4.8 + 21i along c. Depending on the polarisation, it reflects 41% across c and 59% along c, a contrast of 18 points.", "The absorption of a small sphere of it in water has no strong, clear peak between 0.5 and 5 eV, but rises to 52 μm² per μm³ by 5 eV. The sphere's plasmon needs ε₁ near −3.5 and a small ε₂.", "From 1.44 eV to 3.09 eV, ε₁ is negative for one polarisation and positive for another, and that is the widest of several such stretches. But to count as hyperbolic it has to be larger in size than ε₂ in both, and no such range is 0.05 eV wide. Within that stretch it comes nearest at 2.36 eV, where ε is 5.3 + 12i across c and −4.9 + 11i along c."]}, "run_times": {"this_property": ["r²SCAN single point with independent-particle optics (10 atoms, 294 k-points, 147-point k-mesh for the optics, 166 bands, k·p interpolation between the k-points): 80 s on 4 vCPUs (AMD EPYC)."]}}